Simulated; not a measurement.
{"formula": "B4C", "space_group": "Cm", "property": "an insulator's quasiparticle gap, with spin–orbit coupling", "method": {"name": "G₀W₀ with spin–orbit coupling, starting from the crystal as relaxed in r²SCAN", "program": "dft", "run_in": "G₀W₀ from r²SCAN", "as_run": ["G₀W₀ from r²SCAN, by the DFT code, on the structure that r²SCAN relaxed in the DFT code, with the screening's full dependence on frequency and without phonons."], "in_general": "One step of many-body perturbation theory corrects the band edges, usually r²SCAN's. With elements beyond Ni, each then moves as spin–orbit coupling moves it in r²SCAN. Excitons and phonons are left out. On 23 heavy-atom crystals it missed measured gaps by 0.2 eV on average and 0.9 at worst, mostly too wide. Beyond those, CsF's was 0.8 too narrow. Copper's filled d levels make gaps about 1 eV too narrow, probably partly because our basis is incomplete. The DFT code calculates the quasiparticle levels, and r²SCAN's with and without the coupling. Our own scripts extrapolate the first in plane waves and k-points, interpolate them onto the crystal's denser bands, and add the coupling's effect.", "caveats": ["No parameter was fitted to measurement, but r²SCAN is G₀W₀'s usual start here because it came nearest to measured gaps in tests, which may have included this crystal.", "Real boron carbide has mostly B₁₁C icosahedra and C–B–C chains, and is rhombohedral because the C takes different places in different icosahedra. In this ordered monoclinic model it always takes the same."]}, "notes": ["G₀W₀ from r²SCAN, by the DFT code, on the structure that r²SCAN relaxed in the DFT code, with the screening's full dependence on frequency and without phonons."], "values": {"band_gap_by_G₀W₀_in_eV": 4.04, "least_direct_gap_by_G₀W₀_in_eV": 4.39, "excess_of_the_least_direct_gap_over_the_band_gap_by_G₀W₀_in_eV": 0.35}, "structure": {"cell": {"a": 8.753, "b": 5.594, "c": 5.045, "beta": 118.8}, "sites": [["B", "2a", 0, 0, 0], ["B", "2a", 0.1852, 0, 0.6568], ["B", "2a", 0.3834, 0, 0.6312], ["B", "2a", 0.6939, 0, 0.8083], ["B", "4b", 0.0249, 0.1625, 0.324], ["B", "4b", 0.1327, 0.2568, 0.1185], ["B", "4b", 0.2509, 0.2543, 0.5141], ["B", "4b", 0.3566, 0.161, 0.304], ["C", "2a", 0.1965, 0, 0.9944], ["C", "2a", 0.5729, 0, 0.9232], ["C", "2a", 0.8177, 0, 0.701]], "relaxed_in": "r²SCAN", "starting_structure": "a calculated one from the Materials Project"}, "notes_on_the_results": {"notes": ["Band gap by G₀W₀: 4.04 eV, indirect, from the zone-boundary point k = (1, 0, 0) to the zone-boundary point k = (0, 0, 0.5). The least direct gap is 4.39 eV, at the zone-boundary point k = (1, 0, 0). Here k is in the reciprocal axes of the conventional cell. No atom is heavy enough for spin–orbit coupling to matter, so it wasn't calculated.", "In r²SCAN, G₀W₀'s two edge states lie 3.22 eV apart. With bare exact exchange in place of r²SCAN's exchange and correlation they would lie 9.5 eV apart, so screening takes back 5.5 eV. The quasiparticles' weights Z are 0.81 at the top and 0.82 at the bottom.", "Convergence: 64 k-points, with the screening and the empty bands cut off at 100 eV, give an unconverged 3.90 eV. Extrapolating the mesh, from 32 and 64 points, changes that by 0.00 eV. Extrapolating the basis, by runs with harder PAW files and cutoffs of up to 400 eV on a coarser mesh, and by a remainder that is fitted to higher cutoffs in small cells, changes it by +0.14 eV. The numerical error is about ±0.05 eV, mostly from the basis."], "on_the_method": {"caveats": ["The numerical error is about ±0.05 eV, mostly from the basis."], "uncertainty_of_the_calculation": {"band gap": "0.05 eV"}}}, "run_times": {"this_calculation": ["G₀W₀@r²SCAN quasiparticle energies with their ground state, 5 runs (15 atoms): from 10 s (4 k-points, 270 bands, 100 eV screening cutoff) to 4.3 min (4×4×4 k-mesh, 270 bands, 100 eV screening cutoff) on 4 vCPUs (Intel Xeon), summing to 8.8 min.", "G₀W₀@r²SCAN quasiparticle energies with their ground state (15 atoms, 4 k-points, 1,990 bands, 400 eV screening cutoff): 8.9 min on 16 vCPUs (Intel Xeon).", "Together these used 3.0 vCPU-hours."]}}